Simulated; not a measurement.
{"formula": "Sc2Mg2Co", "space_group": "I4/mmm", "property": "magnetic ground state among collinear orders", "method": {"name": "r²SCAN", "program": "dft", "known_error": "On metals of V to Ni other than oxides and halides in our tests, it told rightly whether a magnet has a net moment or is an antiferromagnet in 82 of 96, made strong magnets' net moments 14% too large on average, and gave moments to 13 of 22 that have no magnetic order. Its competing phases and elements may have used any of our builds. Put on one zero, their energies agreed within 0.13 meV per atom in nine of ten, but about one magnetic run in fifty ended in another state."}, "notes": ["The moments are spins alone, and a site's is that within a sphere whose radius is about 0.4 of its atom's shortest bond.", "Plain r²SCAN's moments in the antiferromagnetic metals that we tested were about right where the measured ones are large, but 1 to 2 μB too high where those are about 2 μB or less. Plain r²SCAN also gives moments, small or large, to many metals that have no magnetic order."], "caution": "Some of these results are doubtful; see the notes after them.", "values": {"magnetic_order": "antiferromagnetic", "kind_of_order_is_decided_in_this_method": true, "net_moment_μB_per_formula_unit": 0.0, "site_moments_μB": {"Sc": [0.13, -0.13], "Co": [1.49, -1.49]}, "list_of_orders": [{"order": "parallel spins", "energy_meV_per_magnetic_atom": 0}, {"order": "spins opposed in none of the Co–Co pairs at 3.20 Å and half at 10.16 Å", "energy_meV_per_magnetic_atom": 7.1}, {"order": "the ground state's order (spins opposed in none of the Co–Co pairs at 3.20 Å and all at 10.16 Å)", "energy_meV_per_magnetic_atom": 15.0}, {"order": "spins opposed in half of the Co–Co pairs at 3.20 Å and half at 10.16 Å", "energy_meV_per_magnetic_atom": 115}, {"order": "spins opposed in all of the Co–Co pairs at 3.20 Å and half at 10.16 Å", "energy_meV_per_magnetic_atom": 198}]}, "structure": {"cell": {"a": 3.233, "c": 19.312}, "sites": [["Sc", "4e", 0, 0, 0.4226], ["Mg", "4e", 0, 0, 0.1965], ["Co", "2a", 0, 0, 0]], "relaxed_in": "r²SCAN", "starting_structure": "a calculated one from the Alexandria database"}, "ground_state": {"method": "r²SCAN", "program": "dft", "energy_above_hull_meV_per_atom": 0}, "notes_on_the_results": {"notes": ["By their coarse meshes of k-points, the list's energies can be several meV off.", "Spins are parallel out to 9.70 Å, and opposed in all of the Co–Co pairs at 9.92 Å and in none at 10.22 Å. The spins form alternating (001) layers, 9.7 Å apart.", "This is the lowest state found from seven collinear starts. The list's distances and energies, per Co, are from rougher runs with fewer k-points, on the structure relaxed from parallel spins. With the two compared states relaxed and with the full k-points, this state lies 6.9 meV per Co below parallel spins. The list leaves out further states, from +142 up.", "This order ends lower than in the list, after a relaxation that strains the crystal by up to 2.6%."]}}